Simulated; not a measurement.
{"formula": "Ba5Nb4O15", "space_group": "P-3m1", "property": "relaxed structure and ground state", "method": {"name": "PBE0", "program": "dft", "in_general": "The crystal is relaxed with density functional theory in a plane-wave PAW code, using PBE0, a hybrid functional with a quarter of exact exchange, with spin. DFT starts from a learned potential's guess (PET-MAD or PET-OMat) where that lies near the starting structure, and from the starting structure too where the guess goes far. A few collinear magnetic orders are tried wherever a moment survives, and the relaxation keeps the starting symmetry unless such an order lowers it. All this is at 0 K, for perfectly ordered crystals, without zero-point energy, spin–orbit coupling, a Hubbard U or long-range dispersion forces. Here r²SCAN relaxes each crystal first and searches its magnetic orders. PBE0 then relaxes it again on a coarser k-mesh, and its energy is corrected to the usual mesh by the change that r²SCAN shows between the two. In HSE06, where we tested it, that leaves an error of about 2 meV per atom in an insulator, and up to 20 in a metal. Where both functionals give a crystal no moments and a gap of over 0.15 eV, and r²SCAN shows that the coarser mesh displaces its structure, that is corrected in the same way."}, "values": {"volume_Å3_per_atom": 14.3, "density_g_per_cm3": 6.28, "formation_energy_eV_per_atom": -3.051, "band_gap_eV": 5.01, "least_direct_gap_eV": 5.02, "magnetic_order": "none"}, "structure": {"cell": {"a": 5.792, "c": 11.812}, "sites": [["Ba", "1a", 0, 0, 0], ["Ba", "2d", "1/3", "2/3", 0.208], ["Ba", "2d", "1/3", "2/3", 0.5699], ["Nb", "2c", 0, 0, 0.3159], ["Nb", "2d", "1/3", "2/3", 0.8952], ["O", "3e", 0.5, 0, 0], ["O", "6i", 0.1628, 0.8372, 0.3858], ["O", "6i", 0.1701, 0.8299, 0.8091]], "relaxed_in": "PBE0", "starting_structure": "a measured one from the Crystallography Open Database", "before_relaxation": {"space_group": "P-3m1", "cell": {"a": 5.795, "c": 11.788}, "sites": [["Ba", "1a", 0, 0, 0], ["Ba", "2d", "1/3", "2/3", 0.2086], ["Ba", "2d", "1/3", "2/3", 0.5728], ["Nb", "2c", 0, 0, 0.3187], ["Nb", "2d", "1/3", "2/3", 0.8959], ["O", "3e", 0.5, 0, 0], ["O", "6i", 0.163, 0.837, 0.3858], ["O", "6i", 0.1707, 0.8293, 0.8065]]}}, "measured": ["Measured at 298 K: a = 5.795 Å and c = 11.788 Å (Hojamberdiev et al., Dalton Transactions, 2016; COD 7039788). The relaxed volume is 0.1% larger. In the measured cell, the relaxed fractional coordinates put every atom within 0.04 Å of its measured place."], "notes_on_the_results": {"notes": ["Relaxed Ba₅Nb₄O₁₅: space group P-3m1, 24 atoms in the primitive cell, 14.30 Å³ per atom, 6.28 g/cm³", "Neighbours: Ba1 and Ba2 have 12 O at 2.71 to 2.97 Å [BaO₁₂ cuboctahedron]. Ba3 has 12 O (3 at 2.77, 6 at 2.94 and 3 at 3.27 Å) [BaO₁₂ anticuboctahedron]. Nb1 has 6 O (3 at 1.83 and 3 at 2.26 Å) [NbO₆ octahedron, uneven bonds, angles 82 to 101°]. Nb2 has 6 O (3 at 1.93 and 3 at 2.08 Å) [NbO₆ octahedron, angles 88 to 95°]. O1 has 2 Nb at 2.08 Å (180° apart) and 4 Ba (2 at 2.90 and 2 at 2.97 Å). O2 has 1 Nb at 1.83 Å and 4 Ba (1 at 2.71, 1 at 2.77 and 2 at 2.94 Å). O3 has 2 Nb at 1.93 and 2.26 Å (171° apart) and 4 Ba (1 at 2.83, 2 at 2.90 and 1 at 3.27 Å). The shortest Ba–Nb distance is 3.56 Å and Ba–Ba 3.73 Å.", "Formation energy: −3.051 eV per atom, from bcc Ba (space group Im-3m), bcc Nb (space group Im-3m) and O₂ molecules.", "Magnetism: no moments.", "r²SCAN had relaxed the crystal to 14.41 Å³ per atom.", "Band gap (PBE0): 5.01 eV, indirect, from A to Γ. At their nearest, the two edges' k-points lie 0.27 Å⁻¹ apart. The least direct gap is 5.02 eV, at Γ. On this structure r²SCAN's gap is 3.31 eV, and direct."]}, "run_times": {"this_calculation": ["r²SCAN single point, 2 runs (24 atoms): 5 s (9 k-points) and 34 s (36 k-points, spin-polarised) on 4 vCPUs.", "r²SCAN single point, 2 runs (24 atoms, 196 k-points): 5 to 16 s each on 16 vCPUs.", "r²SCAN relaxation (24 atoms, 36 k-points, 5 steps): 11 s on 16 vCPUs (AMD EPYC).", "PBE0 relaxation (24 atoms, 9 k-points, 8 steps): 5.9 min on 16 vCPUs (Intel Xeon).", "r²SCAN single point with band energies (24 atoms, 36 k-points, bands at 46 k-points): 10 s on 16 vCPUs (Intel Xeon).", "r²SCAN single point with band energies (24 atoms, 36 k-points, bands at 9 k-points): 12 s on 4 vCPUs (AMD EPYC).", "PBE0 single point with band energies (24 atoms, 36 k-points, bands at 1 k-point): 47 s on 16 vCPUs (AMD EPYC).", "Together these used 2.0 vCPU-hours."]}}